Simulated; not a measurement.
{"formula": "Ca5Ni15B4", "space_group": "P6_3/mmc", "property": "surface energy and work function", "of": {"face": "(1 0 -1 0)", "termination": "Ca5Ni5B2, with 8 Ni at 0.73 Å beneath it as cut"}, "method": {"name": "r²SCAN on a slab", "program": "dft", "known_error": "In our r²SCAN tests, work functions were 0.2 eV too low on average and up to 0.7 (37 faces of 16 crystals), and five elements' mean surface energies within 21% of measurement; compounds' are untested."}, "notes": ["The slab has no spin, so any moment that Ni would take up at the face is left out.", "The surface stress is rough: in our test on one face of a metal, it went from 0.8 to 1.9 N/m with the mesh and the thickness.", "The cut breaks 33.0 Ca–Ni (2.83 to 3.22 Å), 15.8 Ni–Ni (2.47 to 2.92 Å), 8.6 Ca–B (2.92 Å), 5.7 Ni–B (2.00 to 2.02 Å) and 2.9 Ca–Ca (3.09 Å) bonds per nm², for the two new faces together.", "The slab is bare and stoichiometric. A learned potential (PET-OMat) chose its cut and starting positions, from which r²SCAN relaxed it. A reconstruction may have been missed, and no other thickness was tried."], "values": {"surface_energy_J_per_m2": 1.67, "work_function_eV": 3.64, "tensile_surface_stress_averaged_over_directions_N_per_m": 1.5, "outer_atoms_move_out_from_slab_middle_A": {"Ni": {"least": -0.62, "greatest": -0.03}, "Ca": {"least": -0.08, "greatest": 0.41}, "B": -0.31}}, "structure": {"cell": {"a": 5.05, "c": 27.585}, "sites": [["Ca", "2c", "1/3", "2/3", 0.25], ["Ca", "4f", "1/3", "2/3", 0.0185], ["Ca", "4f", "1/3", "2/3", 0.1313], ["Ni", "2a", 0, 0, 0], ["Ni", "2b", 0, 0, 0.25], ["Ni", "2d", "1/3", "2/3", 0.75], ["Ni", "12k", 0.1639, 0.3278, 0.578], ["Ni", "12k", 0.1673, 0.3346, 0.6777], ["B", "4e", 0, 0, 0.1284], ["B", "4f", "1/3", "2/3", 0.6267]], "relaxed_in": "r²SCAN", "starting_structure": "a measured one from the Crystallography Open Database", "slab": {"atoms": 144, "thickness_A": 13.1, "surface_cell": {"a": 5.05, "b": 27.58, "gamma": 90.0}}}, "ground_state": {"method": "r²SCAN", "program": "dft", "energy_above_hull_meV_per_atom": 0, "magnetic_order": "none"}, "run_times": {"this_property": ["The learned potential PET-OMat, first guess at the structure, which DFT may not use (48 atoms): 11 s on 4 vCPUs (Intel Xeon).", "The learned potential PET-OMat, screening and relaxations of candidate slabs, 6 runs: from 7 s (at most 112 atoms) to 3.3 min (at most 144 atoms, 4 faces) on 16 vCPUs (AMD EPYC), summing to 9.1 min.", "r²SCAN relaxation in a fixed cell, 5 runs (cell with vacuum): from 1.7 min (48 atoms, 64 k-points, 4 steps) to 23 min (144 atoms, 16 k-points, 5 steps) on 16 vCPUs (Intel Xeon), summing to 57 min.", "r²SCAN single point, 9 runs: from 48 s (48 atoms, 363 k-points) to 20 min (144 atoms, 22 k-points, cell with vacuum) on 16 vCPUs (Intel Xeon), summing to 59 min.", "Together these used 33 vCPU-hours.", "These runs were for 5 cuts of its faces together."]}}